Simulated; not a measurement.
{"formula": "LaAlO3", "space_group": "Pm-3m", "property": "Bader charges", "method": {"name": "r²SCAN, with Bader's analysis of the density", "program": "our DFT code", "known_error": "In our tests on over 100 crystals, our DFT code's and VASP's mean charges of an element differed by 0.01 e in the median, and by about 0.3 e at most, in perchlorates, where our DFT code's match a calculation with all the electrons."}, "notes": ["A Bader charge is not an oxidation state: in a salt it's usually smaller, and in an alloy it also counts how the atoms share the space.", "Our own script averages the atoms' charges, and gives any maximum of the density on a bond between two like atoms of a non-metal or metalloid to those atoms.", "The remaining notes are on the crystal's structure and ground state.", "A measured crystal that otherwise matches it is reported with a distortion to a lower symmetry, which the calculated one lacks.", "The gap in r²SCAN is typically 20 to 30% too narrow, by our tests."], "structure": {"cell": {"a": 3.787}, "sites": [["La", "1a", 0, 0, 0], ["Al", "1b", 0.5, 0.5, 0.5], ["O", "3c", 0, 0.5, 0.5]], "relaxed_in": "r²SCAN", "starting_structure": "a calculated one from the Materials Project"}, "values": {"mean_charges_e": {"La": 2.15, "Al": 2.6, "O": -1.58}, "mean_basin_volumes_Å3": {"La": 16.6, "Al": 3.0, "O": 11.6}}, "ground_state": {"method": "r²SCAN", "program": "our DFT code", "energy_above_hull_meV_per_atom": 0, "magnetic_order": "none"}, "run_times": {"this_property": ["Our DFT code, r²SCAN single point with Bader charges (5 atoms, 686 k-points): 4 s on 4 vCPUs (Intel Xeon)."]}}